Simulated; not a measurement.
{"formula": "CsSmGeSe4", "space_group": "P2_12_12_1", "property": "relaxed structure and ground state", "method": {"name": "LAK", "program": "VASP 6.6.1", "in_general": "The crystal is relaxed with density functional theory in VASP, a plane-wave PAW code, using LAK, a meta-GGA functional, with spin. DFT starts from a learned potential's guess (PET-MAD or PET-OMat) where that lies near the starting structure, and from the starting structure too where the guess goes far. A few collinear magnetic orders are tried wherever a moment survives, and the relaxation keeps the starting symmetry unless such an order lowers it. All this is at 0 K, for perfectly ordered crystals, without zero-point energy, spin–orbit coupling, a Hubbard U or long-range dispersion forces. VASP gives the energies, forces and stresses, and our own optimiser moves the atoms and the cell, with the stress corrected for the finite cutoff.", "caveats": ["Sm's empty 4f level may really lie below the conduction band, and narrow the gap.", "Holding 4f in the core can leave false steps in formation energy against La and Lu, which keep it in the valence. We haven't measured them in LAK. A frozen 4f shell overstates the lanthanides' contraction. In our r²SCAN tests against measured cells, insulators' volumes were typically 2% too large with Pr or Nd and 1 to 2% too small with Dy to Tm, against 0.5% too large with Y, La or Lu.", "Our PAW files hold the 4f electrons of Sm in the core, as those of a trivalent ion, so its 4f moments and levels are left out unless a method treats that shell by name."]}, "notes": ["Sm is calculated as trivalent, with its 4f electrons held in the core, so their moment and levels are left out.", "Holding 4f in the core can leave false steps in formation energy against La and Lu, which keep it in the valence. We haven't measured them in LAK. A frozen 4f shell overstates the lanthanides' contraction. In our r²SCAN tests against measured cells, insulators' volumes were typically 2% too large with Pr or Nd and 1 to 2% too small with Dy to Tm, against 0.5% too large with Y, La or Lu. Sm's empty 4f level may really lie below the conduction band, and narrow the gap."], "structure": {"cell": {"a": 6.92, "b": 7.225, "c": 18.565}, "sites": [["Cs", "4a", -0.0221, 0.0074, 0.0306], ["Sm", "4a", 0.2097, 0.5174, 0.7259], ["Ge", "4a", 0.2129, 0.0188, 0.3348], ["Se", "4a", 0.0556, 0.7431, 0.8554], ["Se", "4a", 0.058, 0.516, 0.0887], ["Se", "4a", 0.0959, 0.2534, 0.8474], ["Se", "4a", 0.1002, 0.0845, 0.2168]], "relaxed_in": "LAK", "starting_structure": "a measured one from the Crystallography Open Database", "before_relaxation": {"space_group": "P2_12_12_1", "cell": {"a": 6.707, "b": 7.067, "c": 18.334}, "sites": [["Cs", "4a", 0.007, 0.0073, 0.0307], ["Sm", "4a", 0.2068, 0.5184, 0.7265], ["Ge", "4a", 0.2108, 0.0177, 0.3356], ["Se", "4a", 0.0556, 0.7395, 0.8564], ["Se", "4a", 0.0641, 0.5145, 0.0879], ["Se", "4a", 0.0958, 0.2576, 0.8492], ["Se", "4a", 0.1034, 0.0794, 0.2161]]}}, "values": {"volume_Å3_per_atom": 33.15, "density_g_per_cm3": 4.81, "formation_energy_eV_per_atom": -1.315, "band_gap_eV": 2.29, "least_direct_gap_eV": 2.29, "magnetic_order_without_4f_moments": "none"}, "measured": ["Measured at 298 K: a = 6.707 Å, b = 7.067 Å and c = 18.334 Å (Martin and Dorhout, Inorganic Chemistry, 2003; COD 4310304). The relaxed volume is 6.8% larger. In the measured cell, the relaxed fractional coordinates put every atom within 0.20 Å of its measured place."], "notes_on_the_results": {"notes": ["Relaxed CsSmGeSe₄: space group P2_12_12_1, 28 atoms in the primitive cell, 33.15 Å³ per atom, 4.81 g/cm³", "Neighbours: Cs has 8 Se at 3.60 to 4.04 Å [1 more Se at 4.59 Å]. Sm has 7 Se at 3.00 to 3.17 Å. Ge has 4 Se (1 at 2.35, 1 at 2.37 and 2 at 2.38 Å) [GeSe₄ tetrahedron, angles 102 to 116°]. Se1 and Se3 have 1 Ge at 2.38 Å, 2 Sm at 3.04 to 3.09 Å and 2 Cs at 3.81 to 4.04 Å. Se2 has 1 Ge at 2.35 Å, 1 Sm at 3.02 Å and 3 Cs (1 at 3.66, 1 at 3.75 and 1 at 3.87 Å). Se4 has 1 Ge at 2.37 Å, 2 Sm at 3.00 and 3.17 Å and 1 Cs at 3.60 Å. The shortest Sm–Ge distance is 3.63 Å.", "DFT ends in this structure both from the starting structure and from a learned potential's guess.", "Formation energy: −1.315 eV per atom, from bcc Cs (space group Im-3m), rhombohedral Sm (space group R-3m, with weak antiferromagnetic 5d moments in LAK), Ge (space group Fd-3m) and trigonal Se (space group P3_121).", "Magnetism: no moments survive from a start with parallel spins. Sm's 4f moment is left out, since its 4f electrons are held in the core.", "Band gap (LAK): 2.29 eV, direct, at Γ."]}, "run_times": {"this_calculation": ["The learned potential PET-OMat, first guess at the structure, which DFT may not use (28 atoms): 8 s on 4 vCPUs (AMD EPYC).", "VASP, LAK single point, 2 runs (28 atoms, 9 k-points, spin-polarised, light settings): 13 to 14 min each on 4 vCPUs (AMD EPYC).", "VASP, LAK single point (28 atoms, 24 k-points): 6.0 min on 16 vCPUs (Intel Xeon).", "The learned potential PET-OMat, finite-difference Hessian to precondition DFT's relaxation, 2 runs (28 atoms): 13 to 15 s each on 4 vCPUs (AMD EPYC).", "VASP, LAK relaxation, 2 runs (28 atoms, 9 k-points): 22 min (10 steps) and 38 min (12 steps) on 16 vCPUs.", "VASP, LAK single point with band energies (28 atoms, 12 k-points, bands at 37 k-points): 15 min on 16 vCPUs (Intel Xeon).", "Together these used 23 vCPU-hours."]}}